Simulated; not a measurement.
{"formula": "BaGdCuTe2Se", "space_group": "Cmcm", "property": "effective masses", "method": {"name": "r²SCAN+rVV10 without spin–orbit coupling or phonons, as the bare bands' conductivity masses, averaged over each edge's carriers at 300 K", "program": "The DFT code and BoltzTraP2 26.3.1", "known_error": "We have no test on magnets, whose masses depend strongly on the functional."}, "notes": ["A carrier's mass is the harmonic mean over directions.", "The distance to the next band is the least at one k-point, among the states within 0.1 eV of the edge.", "Spin–orbit coupling on its heavy atoms can change the masses markedly.", "The moments are held in their order, which a real crystal may have lost at 300 K. Another order, even of nearly the same energy, can halve or double a heavy mass.", "Coordinates of k are in the reciprocal axes of the conventional cell.", "The remaining notes are on the crystal's structure and ground state.", "Without spin–orbit coupling, a narrow gap in r²SCAN+rVV10 of a compound of Sb, Te, Hg or Tl can be too wide as well as too narrow.", "With spin–orbit coupling a gap in r²SCAN+rVV10 is usually too narrow, so it needn't be nearer the real one than the gap without.", "r²SCAN+rVV10 can choose the wrong magnetic order, or give one to a crystal that really has none."], "caution": "The crystal's structure or ground state is in some doubt; see the notes after the results.", "values": {"electron_mass_mₑ": 0.49, "electron_masses_by_direction_mₑ": {"along a": 0.28, "along b": 0.67, "along c": 1.0}, "electron_density_of_states_mass_mₑ": 0.56, "effective_density_of_conduction_states_at_300_K_per_cm3": 1e+19, "conduction_bottom_at": "zone-boundary point k = (0, 1, 0)", "distance_to_the_next_conduction_band_of_its_spin_eV": 0.54, "hole_mass_mₑ": 0.56, "hole_masses_by_direction_mₑ": {"along a": 0.3, "along b": 0.69, "along c": 1.9}, "hole_density_of_states_mass_mₑ": 0.68, "effective_density_of_valence_states_at_300_K_per_cm3": 1.4e+19, "valence_top_at": "Γ", "distance_to_the_next_valence_band_of_its_spin_eV": 0.02}, "structure": {"cell": {"a": 4.345, "b": 14.678, "c": 10.912}, "sites": [["Ba", "4c", 0, 0.27, 0.25], ["Gd", "4a", 0, 0, 0], ["Cu", "4c", 0, 0.5296, 0.25], ["Te", "8f", 0, 0.3586, 0.5626], ["Se", "4c", 0, 0.9382, 0.25]], "relaxed_in": "r²SCAN+rVV10", "starting_structure": "a calculated one from the Open Quantum Materials Database"}, "ground_state": {"method": "r²SCAN+rVV10", "program": "dft", "energy_above_hull_meV_per_atom": 0, "magnetic_order": "antiferromagnetic", "kind_of_order_is_decided_in_this_method": false}, "notes_on_the_results": {"notes": ["The remaining notes are on the crystal's structure and ground state.", "The magnetic order is undecided, since the lowest states are too close to rank with confidence.", "The gap depends on the order: in r²SCAN+rVV10 and on the same k-points, another state, with a net moment of 7.0 μB per formula unit, has a gap that is 0.19 eV narrower."]}, "run_times": {"this_property": ["r²SCAN+rVV10 single point with band energies, 6 runs (12 atoms, 120 k-points, spin-polarised): from 13 s (bands at 50 k-points) to 49 s (bands at 257 k-points) on 16 vCPUs, summing to 2.6 min.", "BoltzTraP2, band interpolation and Boltzmann transport (12 atoms, 10 bands, 697 irreducible k-points): 20 s on 4 vCPUs (AMD EPYC).", "Together these used 43 vCPU-minutes."]}}